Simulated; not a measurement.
{"formula": "CuMoTeO6", "space_group": "P2_12_12", "property": "band gap and magnetic moments under pressure", "method": {"name": "r²SCAN+rVV10, from cells of slightly less and more volume with the shape and atoms relaxed, at 0 K", "program": "dft", "known_error": "In our tests of r²SCAN on nine mostly stiff crystals without moments, the gap's dE/d ln V was on average 1.0 eV from the measured one and its dE/dP 7 meV per GPa, though a soft crystal's error per GPa can be many times that, and those tests say nothing of a magnet's slopes."}, "notes": ["Its molecules, chains or layers are only weakly bound to one another, so the modulus, and any slope per GPa, is rough.", "The slopes leave out spin–orbit coupling, which can change them.", "The remaining notes are on the crystal's structure and ground state.", "r²SCAN binds monovalent Cu in oxides too weakly against divalent Cu and the metal, by about 0.1 eV for each Cu atom in our test against measurement. So it makes Cu₂O unstable against CuO and Cu, though the real one is stable.", "Without a U, the gap in r²SCAN+rVV10 of a compound with moments on an open d shell can be several times too narrow.", "r²SCAN+rVV10 can choose the wrong magnetic order, or give one to a crystal that really has none."], "caution": "Some of these results are doubtful; see the notes after them.", "structure": {"cell": {"a": 4.898, "b": 5.393, "c": 8.705}, "sites": [["Cu", "2a", 0, 0, 0.0295], ["Mo", "2b", 0, 0.5, 0.6969], ["Te", "2b", 0, 0.5, 0.2479], ["O", "4c", 0.1412, 0.2858, 0.5762], ["O", "4c", 0.2147, 0.1632, 0.2017], ["O", "4c", 0.2502, 0.1563, 0.8874]], "relaxed_in": "r²SCAN+rVV10", "starting_structure": "a calculated one from the Open Quantum Materials Database"}, "values": {"gap_slope_with_pressure_meV_per_GPa": -8.3, "gap_slope_with_log_volume_eV": 0.5, "least_direct_gap_slope_with_log_volume_eV": -0.04, "log_moment_slope_with_log_volume": 0.02, "hydrostatic_bulk_modulus_GPa": 60.1}, "ground_state": {"method": "r²SCAN+rVV10", "program": "dft", "energy_above_hull_meV_per_atom": 25, "band_gap_eV": 0.97, "band_gap_with_spin_orbit_eV": 0.97, "magnetic_order": "ferromagnetic", "kind_of_order_is_decided_in_this_method": false}, "notes_on_the_results": {"notes": ["With 2% less and more volume (steps of 0.02 in ln V), and the shape and atoms relaxed, in the same magnetic order, the pressure changes by +1.32 and −1.09 GPa, which is a bulk modulus of 60.1 GPa. Each 1% of volume changes a by 0.07%, b by 0.34% and c by 0.59%.", "The r²SCAN+rVV10 gap changes by −8 meV when squeezed and by +12 meV when stretched, so dE/d ln V is 0.50 eV and dE/dP is −8.3 meV per GPa.", "The least direct gap changes by +2 meV when squeezed and by +1 meV when stretched, so its dE/d ln V is −0.04 eV and its dE/dP is 0.7 meV per GPa. The two sides differ, so that slope is rough.", "The integral of the spin density's size, which is 0.12 μB per atom, changes by −0.03% when squeezed and by +0.04% when stretched, so d ln m/d ln V is 0.02. The net moment doesn't change.", "A slope of under 1 eV in the volume is within the method's error, so even its sign is unsure.", "The remaining notes are on the crystal's structure and ground state.", "The magnetic order is undecided, since the lowest states are too close to rank with confidence."]}, "run_times": {"this_property": ["r²SCAN+rVV10 relaxation in a fixed cell, 8 runs (18 atoms, 180 k-points, spin-polarised): from 27 s (2 steps) to 69 s (6 steps) on 16 vCPUs (AMD EPYC), summing to 6.4 min.", "r²SCAN+rVV10 single point with band energies, 3 runs (18 atoms, 180 k-points, spin-polarised): from 27 s (bands at 40 k-points) to 60 s (bands at 58 k-points) on 16 vCPUs, summing to 1.9 min.", "Together these used 2.2 vCPU-hours."]}}